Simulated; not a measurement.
{"material": "In on N-terminated diamond(110)", "family": "contacts to diamond", "design": {"semiconductor": "diamond", "face": "(110)", "contact": "In", "termination": "N"}, "name": "In on N-terminated diamond(110)", "semiconductor": "diamond", "semiconductor_face": "(110)", "contact": "In", "contact_structure": "body-centred tetragonal", "contact_space_group": "I4/mmm", "spin": "none, so any magnetic order is left out", "terminating_element": "N", "segregated_element": null, "method": "Periodic cells of alternating semiconductor and contact, each with two interfaces and its own orientation of the contact, which takes the strain. The learned potential PET-MAD chose each cell's endings and arrangement. Our DFT code then relaxed all but the semiconductor's middle in r²SCAN (PAW, 480 eV). A barrier joins r²SCAN's Fermi level to the bulk's HSE06 band edges through the electrostatic potential in that middle, with spin–orbit coupling in the valence edge. It and the interface energy are means of the cell's two interfaces. The interface energy is against the bulk semiconductor and the strained contact, whose strain energy is the learned potential's, at the chemical potentials given, which are in the middle of any range that is left free, and against the pure element for any added atoms. That with no reservoir has each cell at the potentials that favour it least, of those that the two crystals allow. A relaxation has settled once its forces are under 0.12 eV/Å and the next step promises under 0.03 eV, or once they are under 0.35 eV/Å and two steps have gained under 0.03 eV.", "check_against_measurements": {"summary": "This method failed its comparison with measurements on such contacts. Against published hole barriers of 38 contacts on bare or terminated diamond, it was 0.62 eV off (root mean square), and 0.31 eV too high on average. The difference between two contacts or terminations was 0.66 eV off, which ties with the 0.67 eV of predicting none. Compounds and interface energies are unchecked. That comparison came before terminated faces were made to keep their order, and a rerun of most of those cases was no better. The calculated gap is 5.30 eV, against a measured 5.47 (as quoted by Baumann and Nemanich, Journal of Applied Physics 83, 2072, 1998). So these values are this method's, and aren't known to be a real contact's.", "properties": {}}, "notes": ["every interface is clean and at 0 K; the search lets the outer 3 to 4 Å of each crystal mix, which for a reactive metal can take up most or all of the contact, as that may be only 11 Å thick", "the search is short and can miss the lowest arrangement, and the barriers have no image lowering or band bending", "the k-mesh is shifted to leave out the zone's centre, so states at a band's very edge aren't sampled; a negative barrier means that the Fermi level lies in the band, and its size is rough", "VASP supplied the band edges' small steps from the k-mesh to the true extrema, and the spin–orbit shift", "each face has one terminating atom for each of its outer atoms, and the search favoured arrangements that keep that layer on it under the contact"], "caution": "Some of these results are doubtful; see the notes after them.", "electron_barrier_eV": 2.99, "hole_barrier_eV": 2.3, "hse06_band_gap_eV": 5.3, "interface_energy_J_per_m2": 5.78, "interface_energy_with_no_reservoir_J_per_m2": 5.78, "values_are": "means over the cells", "cells_without_a_result": 0, "barrier_standard_error_eV": 0.1, "barrier_standard_error_is": "from the 0.17 eV by which such a contact's cells usually scatter", "chemical_potentials_against_the_elements_eV": {"C": 0.0, "In": 0.0}, "cells": [{"contact_face": "(001)", "contact_strains_percent": [4.2, -1.8], "area_angstrom2": 53.8, "formula": "C144In29N24", "electron_barrier_eV": 2.99, "hole_barrier_eV": 2.3, "interface_energy_J_per_m2": 5.73, "rough_electron_barriers_at_the_semiconductors_upper_and_lower_faces_from_the_field_in_its_middle_eV": [2.75, 3.24], "k_mesh": [4, 4, 1], "largest_force_eV_per_angstrom": 0.22, "relaxation_settled": true, "thickest_mixed_layer_angstrom": 0.0, "contact_atoms": 29, "contact_atoms_over_3.6_angstrom_from_the_semiconductors": 23, "structure_from_the_learned_potential": {"lattice_angstrom": [[0.0, 7.121, 0.0], [-7.553, 0.0, 0.0], [-0.306, 2.026, 33.27]], "species": ["In", "In", "In", "In", "In", "In", "In", "In", "In", "In", "N", "N", "N", "N", "N", "N", "N", "N", "N", "N", "N", "N", "C", "C", "C", "C", "C", "C", "C", "C", "C", "C", "C", "C", "C", "C", "C", "C", "C", "C", "C", "C", "C", "C", "C", "C", "C", "C", "C", "C", "C", "C", "C", "C", "C", "C", "C", "C", "C", "C", "C", "C", "C", "C", "C", "C", "C", "C", "C", "C", "C", "C", "C", "C", "C", "C", "C", "C", "C", "C", "C", "C", "C", "C", "C", "C", "C", "C", "C", "C", "C", "C", "C", "C", "C", "C", "C", "C", "C", "C", "C", "C", "C", "C", "C", "C", "C", "C", "C", "C", "C", "C", "C", "C", "C", "C", "C", "C", "C", "C", "C", "C", "C", "C", "C", "C", "C", "C", "C", "C", "C", "C", "C", "C", "C", "C", "C", "C", "C", "C", "C", "C", "C", "C", "C", "C", "C", "C", "C", "C", "C", "C", "C", "C", "C", "C", "C", "C", "C", "C", "C", "C", "C", "C", "C", "C", "N", "N", "N", "N", "N", "N", "N", "N", "N", "N", "N", "N", "In", "In", "In", "In", "In", "In", "In", "In", "In", "In", "In", "In", "In", "In", "In", "In", "In", "In", "In"], "cartesian_positions_angstrom": [[-3.964, 0.208, -13.755], [-7.116, 6.175, -13.689], [-5.465, 3.17, -13.841], [-2.72, 4.433, -13.378], [-0.255, 3.643, -11.831], [-1.647, 0.849, -11.93], [-6.037, 1.1, -11.52], [-4.995, 5.212, -10.932], [-3.69, 2.18, -10.013], [-1.084, 5.828, -9.95], [-2.848, 3.403, -8.242], [-2.178, 6.959, -8.223], [-4.072, 0.999, -8.152], [-3.857, 4.378, -8.134], [-0.943, 4.555, -8.145], [-1.182, 0.827, -8.129], [-5.096, 0.085, -8.108], [-6.348, 0.896, -8.102], [-7.472, 3.635, -8.11], [-6.233, 4.459, -8.094], [-7.486, 0.01, -8.07], [-5.099, 3.571, -8.07], [-2.605, 2.632, -7.005], [-2.423, 6.193, -6.997], [-1.278, 1.775, -6.978], [-3.75, 5.336, -6.976], [-5.018, 6.254, -6.936], [-0.007, 2.69, -6.937], [-3.866, 1.753, -6.923], [-1.161, 5.315, -6.922], [-6.323, 1.787, -6.903], [-6.252, 5.352, -6.899], [-7.496, 6.246, -6.869], [-5.084, 2.688, -6.875], [-2.505, 7.106, -5.712], [-2.523, 3.549, -5.715], [-3.784, 0.874, -5.68], [-1.265, 0.902, -5.676], [-3.764, 4.463, -5.677], [-1.238, 4.432, -5.683], [-5.028, 7.113, -5.655], [-7.548, 3.546, -5.655], [-7.543, 0.012, -5.64], [-6.295, 0.902, -5.64], [-5.038, 3.573, -5.645], [-6.289, 4.462, -5.642], [-2.509, 6.232, -4.42], [-2.523, 2.67, -4.424], [-3.766, 5.346, -4.411], [-3.775, 1.773, -4.41], [-1.265, 1.782, -4.411], [-1.259, 5.333, -4.412], [-7.553, 2.667, -4.4], [-5.033, 6.228, -4.401], [-0.001, 6.232, -4.393], [-5.03, 2.676, -4.396], [-6.289, 1.786, -4.391], [-6.295, 5.345, -4.391], [0.0, 0.0, -3.147], [-1.259, 4.451, -3.147], [0.0, 3.561, -3.147], [-1.259, 0.89, -3.147], [-5.036, 0.0, -3.147], [-6.294, 4.451, -3.147], [-5.036, 3.561, -3.147], [-6.294, 0.89, -3.147], [-2.518, 0.0, -3.147], [-3.777, 4.451, -3.147], [-2.518, 3.561, -3.147], [-3.777, 0.89, -3.147], [-6.294, 1.78, -1.888], [0.0, 6.231, -1.888], [-6.294, 5.341, -1.888], [0.0, 2.67, -1.888], [-3.777, 1.78, -1.888], [-5.036, 6.231, -1.888], [-3.777, 5.341, -1.888], [-5.036, 2.67, -1.888], [-1.259, 1.78, -1.888], [-2.518, 6.231, -1.888], [-1.259, 5.341, -1.888], [-2.518, 2.67, -1.888], [-5.036, 3.561, -0.629], [-6.294, 0.89, -0.629], [-5.036, 0.0, -0.629], [-6.294, 4.451, -0.629], [-2.518, 3.561, -0.629], [-3.777, 0.89, -0.629], [-2.518, 0.0, -0.629], [-3.777, 4.451, -0.629], [0.0, 3.561, -0.629], [-1.259, 0.89, -0.629], [0.0, 0.0, -0.629], [-1.259, 4.451, -0.629], [-3.777, 5.341, 0.629], [-5.036, 2.67, 0.629], [-3.777, 1.78, 0.629], [-5.036, 6.231, 0.629], [-1.259, 5.341, 0.629], [-2.518, 2.67, 0.629], [-1.259, 1.78, 0.629], [-2.518, 6.231, 0.629], [-6.294, 5.341, 0.629], [-7.553, 2.67, 0.629], [-6.294, 1.78, 0.629], [-7.553, 6.231, 0.629], [-2.518, 0.0, 1.888], [-3.777, 4.451, 1.888], [-2.518, 3.561, 1.888], [-3.777, 0.89, 1.888], [0.0, 0.0, 1.888], [-1.259, 4.451, 1.888], [0.0, 3.561, 1.888], [-1.259, 0.89, 1.888], [-5.036, 0.0, 1.888], [-6.294, 4.451, 1.888], [-5.036, 3.561, 1.888], [-6.294, 0.89, 1.888], [-1.259, 1.78, 3.147], [-2.518, 6.231, 3.147], [-1.259, 5.341, 3.147], [-2.518, 2.67, 3.147], [-6.294, 1.78, 3.147], [-7.553, 6.231, 3.147], [-6.294, 5.341, 3.147], [-7.553, 2.67, 3.147], [-3.777, 1.78, 3.147], [-5.036, 6.231, 3.147], [-3.777, 5.341, 3.147], [-5.036, 2.67, 3.147], [-0.001, 3.56, 4.4], [-7.551, 0.0, 4.401], [-5.041, 0.0, 4.402], [-6.296, 4.446, 4.407], [-5.038, 3.561, 4.4], [-3.775, 0.891, 4.404], [-1.262, 0.895, 4.404], [-2.52, 3.564, 4.41], [-1.264, 4.454, 4.404], [-3.774, 4.453, 4.404], [-2.517, 0.005, 4.409], [-6.296, 0.888, 4.41], [-5.05, 6.227, 5.655], [-0.012, 6.225, 5.657], [-3.791, 1.79, 5.66], [-7.543, 2.666, 5.654], [-3.767, 5.346, 5.659], [-5.024, 2.665, 5.658], [-1.248, 5.351, 5.659], [-1.276, 1.79, 5.658], [-6.286, 5.321, 5.679], [-2.53, 6.25, 5.679], [-2.512, 2.692, 5.684], [-6.305, 1.765, 5.684], [-3.864, 0.92, 6.901], [-4.951, 3.532, 6.905], [-0.089, 7.095, 6.901], [-1.175, 4.482, 6.901], [-1.331, 0.924, 6.921], [-5.101, 7.087, 6.924], [-3.713, 4.486, 6.928], [-7.49, 3.527, 6.922], [-2.614, 0.049, 6.956], [-6.204, 4.399, 6.956], [-6.386, 0.836, 6.959], [-2.427, 3.614, 6.967], [-5.048, 6.151, 8.094], [-3.772, 5.429, 8.098], [-7.548, 2.58, 8.09], [-1.283, 1.861, 8.09], [-1.004, 5.288, 8.117], [-4.775, 2.73, 8.126], [-4.032, 1.718, 8.128], [-0.262, 6.296, 8.118], [-6.033, 5.191, 8.174], [-2.256, 2.83, 8.192], [-6.566, 1.622, 8.182], [-2.784, 6.383, 8.18], [-3.309, 0.495, 10.032], [-5.473, 3.973, 10.04], [-1.456, 3.985, 10.055], [-7.198, 0.407, 10.07], [-1.85, 1.561, 12.384], [-3.509, 4.352, 12.34], [-0.461, 5.682, 12.472], [-5.097, 7.045, 12.402], [-6.581, 2.705, 12.535], [-2.723, 6.48, 14.74], [-1.234, 3.617, 14.942], [-7.312, 0.604, 15.045], [-5.715, 4.944, 14.861], [-4.196, 2.167, 14.656], [-4.994, 7.27, 17.154], [-3.457, 4.346, 17.28], [-2.033, 1.49, 17.319], [-0.681, 5.737, 17.556], [-6.587, 3.001, 17.234]]}, "structure_relaxed_in_r2scan": {"lattice_angstrom": [[0.0, 7.121, 0.0], [-7.553, 0.0, 0.0], [-0.771, 2.614, 33.948]], "species": ["In", "In", "In", "In", "In", "In", "In", "In", "In", "In", "N", "N", "N", "N", "N", "N", "N", "N", "N", "N", "N", "N", "C", "C", "C", "C", "C", "C", "C", "C", "C", "C", "C", "C", "C", "C", "C", "C", "C", "C", "C", "C", "C", "C", "C", "C", "C", "C", "C", "C", "C", "C", "C", "C", "C", "C", "C", "C", "C", "C", "C", "C", "C", "C", "C", "C", "C", "C", "C", "C", "C", "C", "C", "C", "C", "C", "C", "C", "C", "C", "C", "C", "C", "C", "C", "C", "C", "C", "C", "C", "C", "C", "C", "C", "C", "C", "C", "C", "C", "C", "C", "C", "C", "C", "C", "C", "C", "C", "C", "C", "C", "C", "C", "C", "C", "C", "C", "C", "C", "C", "C", "C", "C", "C", "C", "C", "C", "C", "C", "C", "C", "C", "C", "C", "C", "C", "C", "C", "C", "C", "C", "C", "C", "C", "C", "C", "C", "C", "C", "C", "C", "C", "C", "C", "C", "C", "C", "C", "C", "C", "C", "C", "C", "C", "C", "C", "N", "N", "N", "N", "N", "N", "N", "N", "N", "N", "N", "N", "In", "In", "In", "In", "In", "In", "In", "In", "In", "In", "In", "In", "In", "In", "In", "In", "In", "In", "In"], "cartesian_positions_angstrom": [[-3.287, -0.017, -13.718], [-7.391, 6.066, -13.718], [-5.084, 2.662, -13.8], [-2.143, 3.963, -13.338], [0.551, 3.651, -11.404], [-1.29, 1.166, -11.655], [-5.783, 0.505, -11.518], [-4.238, 5.004, -11.18], [-3.636, 2.115, -9.993], [-1.39, 5.662, -10.002], [-2.875, 3.373, -8.259], [-2.173, 6.931, -8.255], [-4.105, 1.012, -8.159], [-3.879, 4.365, -8.147], [-0.937, 4.574, -8.158], [-1.172, 0.804, -8.146], [-5.124, 0.075, -8.12], [-6.35, 0.896, -8.084], [-7.469, 3.64, -8.123], [-6.244, 4.461, -8.08], [-7.478, 0.025, -8.07], [-5.121, 3.588, -8.067], [-2.621, 2.626, -7.02], [-2.419, 6.188, -7.016], [-1.289, 1.772, -6.991], [-3.75, 5.332, -6.991], [-5.018, 6.256, -6.939], [-0.018, 2.693, -6.944], [-3.885, 1.755, -6.928], [-1.155, 5.316, -6.926], [-6.333, 1.788, -6.894], [-6.256, 5.351, -6.892], [-7.5, 6.258, -6.871], [-5.094, 2.7, -6.873], [-2.508, 7.111, -5.712], [-2.528, 3.55, -5.717], [-3.792, 0.87, -5.68], [-1.268, 0.905, -5.679], [-3.769, 4.463, -5.682], [-1.243, 4.428, -5.679], [-5.034, 7.115, -5.653], [-7.556, 3.551, -5.656], [-7.546, 0.015, -5.638], [-6.303, 0.903, -5.633], [-5.046, 3.576, -5.638], [-6.291, 4.466, -5.632], [-2.513, 6.23, -4.425], [-2.523, 2.669, -4.428], [-3.771, 5.344, -4.416], [-3.778, 1.774, -4.414], [-1.264, 1.786, -4.412], [-1.26, 5.334, -4.414], [-7.551, 2.669, -4.401], [-5.033, 6.231, -4.401], [-0.002, 6.233, -4.395], [-5.032, 2.677, -4.394], [-6.29, 1.786, -4.389], [-6.293, 5.349, -4.387], [0.0, 0.0, -3.147], [-1.259, 4.451, -3.147], [0.0, 3.561, -3.147], [-1.259, 0.89, -3.147], [-5.036, 0.0, -3.147], [-6.294, 4.451, -3.147], [-5.036, 3.561, -3.147], [-6.294, 0.89, -3.147], [-2.518, 0.0, -3.147], [-3.777, 4.451, -3.147], [-2.518, 3.561, -3.147], [-3.777, 0.89, -3.147], [-6.294, 1.78, -1.888], [0.0, 6.231, -1.888], [-6.294, 5.341, -1.888], [0.0, 2.67, -1.888], [-3.777, 1.78, -1.888], [-5.036, 6.231, -1.888], [-3.777, 5.341, -1.888], [-5.036, 2.67, -1.888], [-1.259, 1.78, -1.888], [-2.518, 6.231, -1.888], [-1.259, 5.341, -1.888], [-2.518, 2.67, -1.888], [-5.036, 3.561, -0.629], [-6.294, 0.89, -0.629], [-5.036, 0.0, -0.629], [-6.294, 4.451, -0.629], [-2.518, 3.561, -0.629], [-3.777, 0.89, -0.629], [-2.518, 0.0, -0.629], [-3.777, 4.451, -0.629], [0.0, 3.561, -0.629], [-1.259, 0.89, -0.629], [0.0, 0.0, -0.629], [-1.259, 4.451, -0.629], [-3.777, 5.341, 0.629], [-5.036, 2.67, 0.629], [-3.777, 1.78, 0.629], [-5.036, 6.231, 0.629], [-1.259, 5.341, 0.629], [-2.518, 2.67, 0.629], [-1.259, 1.78, 0.629], [-2.518, 6.231, 0.629], [-6.294, 5.341, 0.629], [-7.553, 2.67, 0.629], [-6.294, 1.78, 0.629], [-7.553, 6.231, 0.629], [-2.518, 0.0, 1.888], [-3.777, 4.451, 1.888], [-2.518, 3.561, 1.888], [-3.777, 0.89, 1.888], [0.0, 0.0, 1.888], [-1.259, 4.451, 1.888], [0.0, 3.561, 1.888], [-1.259, 0.89, 1.888], [-5.036, 0.0, 1.888], [-6.294, 4.451, 1.888], [-5.036, 3.561, 1.888], [-6.294, 0.89, 1.888], [-1.259, 1.78, 3.147], [-2.518, 6.231, 3.147], [-1.259, 5.341, 3.147], [-2.518, 2.67, 3.147], [-6.294, 1.78, 3.147], [-7.553, 6.231, 3.147], [-6.294, 5.341, 3.147], [-7.553, 2.67, 3.147], [-3.777, 1.78, 3.147], [-5.036, 6.231, 3.147], [-3.777, 5.341, 3.147], [-5.036, 2.67, 3.147], [0.006, 3.561, 4.401], [-7.553, -0.0, 4.405], [-5.037, -0.004, 4.403], [-6.289, 4.445, 4.411], [-5.031, 3.558, 4.404], [-3.772, 0.889, 4.404], [-1.261, 0.898, 4.406], [-2.521, 3.566, 4.414], [-1.26, 4.451, 4.405], [-3.774, 4.457, 4.406], [-2.515, 0.004, 4.41], [-6.296, 0.885, 4.406], [-5.05, 6.221, 5.656], [-0.013, 6.228, 5.66], [-3.79, 1.783, 5.661], [-7.539, 2.672, 5.655], [-3.763, 5.342, 5.662], [-5.022, 2.656, 5.656], [-1.244, 5.352, 5.658], [-1.274, 1.792, 5.66], [-6.284, 5.323, 5.684], [-2.524, 6.247, 5.681], [-2.508, 2.689, 5.69], [-6.303, 1.761, 5.676], [-3.871, 0.901, 6.906], [-4.946, 3.514, 6.908], [-0.093, 7.108, 6.907], [-1.172, 4.493, 6.907], [-1.324, 0.936, 6.927], [-5.105, 7.078, 6.919], [-3.713, 4.472, 6.93], [-7.491, 3.537, 6.925], [-2.61, 0.042, 6.97], [-6.191, 4.396, 6.978], [-6.388, 0.849, 6.963], [-2.416, 3.614, 6.989], [-5.034, 6.139, 8.095], [-3.779, 5.411, 8.091], [-7.55, 2.597, 8.087], [-1.256, 1.872, 8.106], [-1.025, 5.328, 8.132], [-4.814, 2.675, 8.132], [-4.036, 1.69, 8.13], [-0.26, 6.319, 8.133], [-6.009, 5.158, 8.215], [-2.228, 2.857, 8.229], [-6.55, 1.652, 8.183], [-2.78, 6.362, 8.194], [-3.459, 0.458, 10.028], [-5.298, 4.022, 10.038], [-1.421, 3.946, 10.083], [-7.213, 0.442, 10.106], [-1.973, 1.49, 12.387], [-3.535, 4.326, 12.465], [-0.502, 5.672, 12.464], [-5.135, 7.003, 12.625], [-6.629, 2.722, 12.434], [-2.29, 6.322, 15.234], [-0.756, 3.447, 15.064], [-6.76, 0.512, 15.39], [-5.256, 4.815, 15.36], [-3.805, 2.041, 14.904], [-5.077, 7.587, 18.043], [-3.408, 4.795, 17.953], [-2.183, 1.912, 17.604], [-0.557, 6.139, 18.093], [-6.624, 3.206, 17.878]]}}, {"contact_face": "(110)", "contact_strains_percent": [-0.5, -5.7], "area_angstrom2": 53.8, "formula": "C144In28N24", "electron_barrier_eV": 3.12, "hole_barrier_eV": 2.18, "interface_energy_J_per_m2": 5.79, "rough_electron_barriers_at_the_semiconductors_upper_and_lower_faces_from_the_field_in_its_middle_eV": [3.21, 3.03], "k_mesh": [4, 4, 1], "largest_force_eV_per_angstrom": 0.31, "relaxation_settled": true, "thickest_mixed_layer_angstrom": 0.0, "contact_atoms": 28, "contact_atoms_over_3.6_angstrom_from_the_semiconductors": 23, "structure_from_the_learned_potential": {"lattice_angstrom": [[0.0, 7.121, 0.0], [-7.553, 0.0, 0.0], [-4.107, -0.869, 33.208]], "species": ["In", "In", "In", "In", "In", "In", "In", "In", "N", "N", "N", "N", "N", "N", "N", "N", "N", "N", "N", "N", "C", "C", "C", "C", "C", "C", "C", "C", "C", "C", "C", "C", "C", "C", "C", "C", "C", "C", "C", "C", "C", "C", "C", "C", "C", "C", "C", "C", "C", "C", "C", "C", "C", "C", "C", "C", "C", "C", "C", "C", "C", "C", "C", "C", "C", "C", "C", "C", "C", "C", "C", "C", "C", "C", "C", "C", "C", "C", "C", "C", "C", "C", "C", "C", "C", "C", "C", "C", "C", "C", "C", "C", "C", "C", "C", "C", "C", "C", "C", "C", "C", "C", "C", "C", "C", "C", "C", "C", "C", "C", "C", "C", "C", "C", "C", "C", "C", "C", "C", "C", "C", "C", "C", "C", "C", "C", "C", "C", "C", "C", "C", "C", "C", "C", "C", "C", "C", "C", "C", "C", "C", "C", "C", "C", "C", "C", "C", "C", "C", "C", "C", "C", "C", "C", "C", "C", "C", "C", "C", "C", "C", "C", "C", "C", "N", "N", "N", "N", "N", "N", "N", "N", "N", "N", "N", "N", "In", "In", "In", "In", "In", "In", "In", "In", "In", "In", "In", "In", "In", "In", "In", "In", "In", "In", "In", "In"], "cartesian_positions_angstrom": [[-3.77, 4.128, -12.484], [-6.666, 3.115, -12.391], [-2.347, 1.442, -12.27], [-0.644, 5.833, -12.185], [-5.241, 0.423, -12.476], [-5.928, 5.614, -10.154], [-2.903, 5.976, -10.17], [-0.626, 2.222, -9.987], [-0.29, 3.482, -8.168], [-0.963, 0.972, -8.168], [-5.988, 4.575, -8.176], [-2.828, 6.993, -8.178], [-1.336, 4.392, -8.118], [-7.473, 0.061, -8.115], [-4.964, 3.638, -8.116], [-3.845, 0.817, -8.117], [-6.234, 0.905, -8.106], [-2.577, 3.544, -8.113], [-5.083, 0.018, -8.08], [-3.726, 4.433, -8.077], [-7.524, 6.222, -6.966], [-1.283, 5.35, -6.966], [-6.296, 1.821, -6.945], [-0.046, 2.702, -6.931], [-5.029, 2.69, -6.942], [-1.215, 1.743, -6.93], [-2.516, 2.632, -6.947], [-3.785, 1.764, -6.942], [-6.233, 5.344, -6.948], [-2.577, 6.226, -6.948], [-5.036, 6.255, -6.882], [-3.78, 5.318, -6.881], [-7.561, 3.576, -5.681], [-1.255, 0.868, -5.68], [-7.546, 7.109, -5.675], [-6.293, 4.451, -5.684], [-2.526, -0.001, -5.682], [-1.263, 4.466, -5.675], [-2.514, 3.54, -5.662], [-6.293, 0.91, -5.663], [-5.039, 3.55, -5.659], [-3.778, 0.902, -5.66], [-5.028, 0.012, -5.643], [-3.784, 4.435, -5.644], [-7.552, 6.226, -4.411], [-0.004, 2.673, -4.407], [-2.52, 6.233, -4.408], [-1.258, 1.775, -4.411], [-6.293, 5.34, -4.41], [-1.266, 5.344, -4.409], [-2.514, 2.664, -4.402], [-5.035, 2.67, -4.402], [-5.035, 6.231, -4.395], [-6.297, 1.789, -4.404], [-3.775, 1.783, -4.401], [-3.773, 5.337, -4.395], [0.0, 0.0, -3.147], [-1.259, 4.451, -3.147], [0.0, 3.561, -3.147], [-1.259, 0.89, -3.147], [-5.036, 0.0, -3.147], [-6.294, 4.451, -3.147], [-5.036, 3.561, -3.147], [-6.294, 0.89, -3.147], [-2.518, 0.0, -3.147], [-3.777, 4.451, -3.147], [-2.518, 3.561, -3.147], [-3.777, 0.89, -3.147], [-6.294, 1.78, -1.888], [0.0, 6.231, -1.888], [-6.294, 5.341, -1.888], [0.0, 2.67, -1.888], [-3.777, 1.78, -1.888], [-5.036, 6.231, -1.888], [-3.777, 5.341, -1.888], [-5.036, 2.67, -1.888], [-1.259, 1.78, -1.888], [-2.518, 6.231, -1.888], [-1.259, 5.341, -1.888], [-2.518, 2.67, -1.888], [-5.036, 3.561, -0.629], [-6.294, 0.89, -0.629], [-5.036, 0.0, -0.629], [-6.294, 4.451, -0.629], [-2.518, 3.561, -0.629], [-3.777, 0.89, -0.629], [-2.518, 0.0, -0.629], [-3.777, 4.451, -0.629], [0.0, 3.561, -0.629], [-1.259, 0.89, -0.629], [0.0, 0.0, -0.629], [-1.259, 4.451, -0.629], [-3.777, 5.341, 0.629], [-5.036, 2.67, 0.629], [-3.777, 1.78, 0.629], [-5.036, 6.231, 0.629], [-1.259, 5.341, 0.629], [-2.518, 2.67, 0.629], [-1.259, 1.78, 0.629], [-2.518, 6.231, 0.629], [-6.294, 5.341, 0.629], [-7.553, 2.67, 0.629], [-6.294, 1.78, 0.629], [-7.553, 6.231, 0.629], [-2.518, 0.0, 1.888], [-3.777, 4.451, 1.888], [-2.518, 3.561, 1.888], [-3.777, 0.89, 1.888], [0.0, 0.0, 1.888], [-1.259, 4.451, 1.888], [0.0, 3.561, 1.888], [-1.259, 0.89, 1.888], [-5.036, 0.0, 1.888], [-6.294, 4.451, 1.888], [-5.036, 3.561, 1.888], [-6.294, 0.89, 1.888], [-1.259, 1.78, 3.147], [-2.518, 6.231, 3.147], [-1.259, 5.341, 3.147], [-2.518, 2.67, 3.147], [-6.294, 1.78, 3.147], [-7.553, 6.231, 3.147], [-6.294, 5.341, 3.147], [-7.553, 2.67, 3.147], [-3.777, 1.78, 3.147], [-5.036, 6.231, 3.147], [-3.777, 5.341, 3.147], [-5.036, 2.67, 3.147], [-2.521, 3.571, 4.388], [-2.514, 0.003, 4.388], [-1.254, 0.89, 4.392], [-3.782, 4.456, 4.392], [-1.255, 4.449, 4.399], [-3.775, 0.886, 4.402], [-7.544, 3.567, 4.411], [-5.035, 3.556, 4.414], [-7.548, -0.006, 4.406], [-5.042, 0.007, 4.41], [-6.288, 4.451, 4.428], [-6.3, 0.893, 4.424], [-2.522, 6.244, 5.638], [-3.771, 5.359, 5.638], [-2.514, 2.682, 5.634], [-1.261, 1.796, 5.635], [-3.779, 1.771, 5.655], [-1.258, 5.335, 5.657], [-5.023, 2.654, 5.682], [-7.544, 2.689, 5.675], [-5.042, 6.251, 5.677], [-0.015, 6.216, 5.68], [-6.28, 5.338, 5.716], [-6.306, 1.773, 5.713], [-3.719, 4.471, 6.868], [-1.305, 0.909, 6.868], [-2.48, 3.566, 6.898], [-2.546, 0.012, 6.897], [-4.934, 3.536, 6.926], [-0.088, 7.099, 6.924], [-1.249, 4.47, 6.935], [-3.785, 0.904, 6.936], [-5.058, 7.12, 6.985], [-7.531, 3.558, 6.985], [-6.198, 4.414, 7.006], [-6.384, 0.857, 7.007], [-3.703, 5.357, 8.061], [-1.319, 1.788, 8.074], [-2.563, 6.234, 8.084], [-2.453, 2.677, 8.096], [-1.323, 5.419, 8.106], [-3.696, 1.858, 8.11], [-0.073, 2.606, 8.138], [-4.947, 6.168, 8.137], [-4.726, 2.772, 8.154], [-0.293, 6.331, 8.146], [-5.949, 5.19, 8.234], [-6.627, 1.625, 8.244], [-4.904, 4.02, 10.025], [-0.127, 0.451, 9.992], [-2.561, 5.636, 11.23], [-0.312, 3.274, 11.372], [-3.103, 1.68, 11.403], [-6.652, 5.96, 12.374], [-4.078, 6.855, 13.766], [-5.511, 2.748, 13.423], [-0.856, 1.029, 13.714], [-2.523, 3.912, 13.813], [-6.241, 0.493, 16.042], [-0.119, 3.416, 15.799], [-3.344, 1.864, 16.054], [-1.676, 6.138, 15.932], [-4.876, 4.746, 16.043], [-5.528, 2.789, 18.579], [-7.156, 5.562, 18.498], [-2.583, 4.328, 18.374], [-1.06, 1.413, 18.107], [-4.22, 7.048, 18.624]]}, "structure_relaxed_in_r2scan": {"lattice_angstrom": [[0.0, 7.121, 0.0], [-7.553, 0.0, 0.0], [-4.163, -0.522, 33.736]], "species": ["In", "In", "In", "In", "In", "In", "In", "In", "N", "N", "N", "N", "N", "N", "N", "N", "N", "N", "N", "N", "C", "C", "C", "C", "C", "C", "C", "C", "C", "C", "C", "C", "C", "C", "C", "C", "C", "C", "C", "C", "C", "C", "C", "C", "C", "C", "C", "C", "C", "C", "C", "C", "C", "C", "C", "C", "C", "C", "C", "C", "C", "C", "C", "C", "C", "C", "C", "C", "C", "C", "C", "C", "C", "C", "C", "C", "C", "C", "C", "C", "C", "C", "C", "C", "C", "C", "C", "C", "C", "C", "C", "C", "C", "C", "C", "C", "C", "C", "C", "C", "C", "C", "C", "C", "C", "C", "C", "C", "C", "C", "C", "C", "C", "C", "C", "C", "C", "C", "C", "C", "C", "C", "C", "C", "C", "C", "C", "C", "C", "C", "C", "C", "C", "C", "C", "C", "C", "C", "C", "C", "C", "C", "C", "C", "C", "C", "C", "C", "C", "C", "C", "C", "C", "C", "C", "C", "C", "C", "C", "C", "C", "C", "C", "C", "N", "N", "N", "N", "N", "N", "N", "N", "N", "N", "N", "N", "In", "In", "In", "In", "In", "In", "In", "In", "In", "In", "In", "In", "In", "In", "In", "In", "In", "In", "In", "In"], "cartesian_positions_angstrom": [[-3.881, 4.179, -12.493], [-6.74, 3.033, -12.494], [-2.406, 1.409, -12.244], [-0.628, 5.793, -12.134], [-5.28, 0.296, -12.691], [-5.98, 5.742, -10.077], [-2.846, 5.886, -10.101], [-0.588, 2.213, -9.972], [-0.34, 3.473, -8.201], [-0.934, 0.981, -8.2], [-5.939, 4.635, -8.197], [-2.866, 6.94, -8.201], [-1.361, 4.394, -8.141], [-7.463, 0.064, -8.128], [-4.957, 3.647, -8.14], [-3.841, 0.81, -8.14], [-6.225, 0.911, -8.076], [-2.59, 3.539, -8.09], [-5.085, 0.047, -8.056], [-3.719, 4.414, -8.061], [-7.532, 6.229, -6.974], [-1.279, 5.345, -6.978], [-6.296, 1.835, -6.936], [-0.06, 2.711, -6.949], [-5.03, 2.706, -6.949], [-1.207, 1.741, -6.947], [-2.518, 2.622, -6.943], [-3.784, 1.751, -6.948], [-6.233, 5.348, -6.956], [-2.583, 6.222, -6.961], [-5.036, 6.261, -6.868], [-3.781, 5.31, -6.866], [-7.554, 3.587, -5.687], [-1.26, 0.865, -5.685], [-7.549, 7.108, -5.678], [-6.285, 4.452, -5.682], [-2.526, -0.004, -5.684], [-1.265, 4.466, -5.681], [-2.515, 3.536, -5.664], [-6.3, 0.917, -5.664], [-5.031, 3.551, -5.655], [-3.779, 0.9, -5.656], [-5.033, 0.02, -5.64], [-3.781, 4.434, -5.634], [-7.551, 6.228, -4.412], [-0.001, 2.676, -4.416], [-2.519, 6.229, -4.412], [-1.257, 1.775, -4.415], [-6.292, 5.343, -4.412], [-1.262, 5.344, -4.412], [-2.512, 2.669, -4.403], [-5.036, 2.668, -4.402], [-5.038, 6.236, -4.396], [-6.298, 1.783, -4.402], [-3.771, 1.781, -4.402], [-3.777, 5.342, -4.391], [0.0, 0.0, -3.147], [-1.259, 4.451, -3.147], [0.0, 3.561, -3.147], [-1.259, 0.89, -3.147], [-5.036, 0.0, -3.147], [-6.294, 4.451, -3.147], [-5.036, 3.561, -3.147], [-6.294, 0.89, -3.147], [-2.518, 0.0, -3.147], [-3.777, 4.451, -3.147], [-2.518, 3.561, -3.147], [-3.777, 0.89, -3.147], [-6.294, 1.78, -1.888], [0.0, 6.231, -1.888], [-6.294, 5.341, -1.888], [0.0, 2.67, -1.888], [-3.777, 1.78, -1.888], [-5.036, 6.231, -1.888], [-3.777, 5.341, -1.888], [-5.036, 2.67, -1.888], [-1.259, 1.78, -1.888], [-2.518, 6.231, -1.888], [-1.259, 5.341, -1.888], [-2.518, 2.67, -1.888], [-5.036, 3.561, -0.629], [-6.294, 0.89, -0.629], [-5.036, 0.0, -0.629], [-6.294, 4.451, -0.629], [-2.518, 3.561, -0.629], [-3.777, 0.89, -0.629], [-2.518, 0.0, -0.629], [-3.777, 4.451, -0.629], [0.0, 3.561, -0.629], [-1.259, 0.89, -0.629], [0.0, 0.0, -0.629], [-1.259, 4.451, -0.629], [-3.777, 5.341, 0.629], [-5.036, 2.67, 0.629], [-3.777, 1.78, 0.629], [-5.036, 6.231, 0.629], [-1.259, 5.341, 0.629], [-2.518, 2.67, 0.629], [-1.259, 1.78, 0.629], [-2.518, 6.231, 0.629], [-6.294, 5.341, 0.629], [-7.553, 2.67, 0.629], [-6.294, 1.78, 0.629], [-7.553, 6.231, 0.629], [-2.518, 0.0, 1.888], [-3.777, 4.451, 1.888], [-2.518, 3.561, 1.888], [-3.777, 0.89, 1.888], [0.0, 0.0, 1.888], [-1.259, 4.451, 1.888], [0.0, 3.561, 1.888], [-1.259, 0.89, 1.888], [-5.036, 0.0, 1.888], [-6.294, 4.451, 1.888], [-5.036, 3.561, 1.888], [-6.294, 0.89, 1.888], [-1.259, 1.78, 3.147], [-2.518, 6.231, 3.147], [-1.259, 5.341, 3.147], [-2.518, 2.67, 3.147], [-6.294, 1.78, 3.147], [-7.553, 6.231, 3.147], [-6.294, 5.341, 3.147], [-7.553, 2.67, 3.147], [-3.777, 1.78, 3.147], [-5.036, 6.231, 3.147], [-3.777, 5.341, 3.147], [-5.036, 2.67, 3.147], [-2.518, 3.569, 4.387], [-2.516, 0.009, 4.388], [-1.253, 0.892, 4.393], [-3.784, 4.451, 4.393], [-1.255, 4.449, 4.401], [-3.78, 0.887, 4.402], [-7.547, 3.561, 4.414], [-5.042, 3.55, 4.416], [-7.547, -0.006, 4.412], [-5.043, -0.0, 4.415], [-6.291, 4.449, 4.428], [-6.296, 0.889, 4.429], [-2.523, 6.246, 5.631], [-3.768, 5.358, 5.633], [-2.513, 2.685, 5.631], [-1.266, 1.8, 5.635], [-3.78, 1.774, 5.655], [-1.257, 5.331, 5.652], [-5.021, 2.651, 5.684], [-7.541, 2.686, 5.687], [-5.047, 6.242, 5.685], [-0.017, 6.211, 5.676], [-6.288, 5.327, 5.72], [-6.303, 1.771, 5.718], [-3.721, 4.483, 6.863], [-1.31, 0.915, 6.86], [-2.481, 3.574, 6.886], [-2.553, 0.009, 6.89], [-4.929, 3.539, 6.931], [-0.101, 7.094, 6.924], [-1.24, 4.475, 6.941], [-3.791, 0.913, 6.941], [-5.062, 7.111, 6.993], [-7.521, 3.552, 7.001], [-6.193, 4.412, 7.037], [-6.39, 0.848, 7.022], [-3.69, 5.366, 8.062], [-1.333, 1.798, 8.052], [-2.568, 6.239, 8.078], [-2.453, 2.675, 8.066], [-1.34, 5.42, 8.117], [-3.685, 1.867, 8.117], [-0.088, 2.571, 8.156], [-4.931, 6.156, 8.154], [-4.697, 2.807, 8.165], [-0.327, 6.355, 8.153], [-5.935, 5.159, 8.283], [-6.624, 1.594, 8.265], [-4.933, 3.978, 10.003], [0.271, 0.265, 9.97], [-2.528, 5.536, 11.29], [-0.756, 3.05, 11.162], [-3.35, 1.344, 11.014], [-6.751, 5.63, 12.303], [-4.204, 6.601, 13.704], [-5.748, 2.599, 12.993], [-0.976, 0.752, 13.565], [-2.701, 3.574, 13.855], [-6.432, 0.113, 16.136], [-0.168, 3.01, 15.744], [-3.477, 1.45, 16.048], [-1.777, 5.759, 16.137], [-4.893, 4.42, 16.031], [-5.934, 2.924, 18.667], [-7.371, 5.782, 18.888], [-3.007, 4.486, 18.758], [-1.419, 1.593, 18.367], [-4.509, 7.24, 19.069]]}}, {"contact_face": "(110)", "contact_strains_percent": [3.5, 0.7], "area_angstrom2": 35.9, "formula": "C112In16N16", "electron_barrier_eV": 2.87, "hole_barrier_eV": 2.43, "interface_energy_J_per_m2": 5.83, "rough_electron_barriers_at_the_semiconductors_upper_and_lower_faces_from_the_field_in_its_middle_eV": [2.94, 2.8], "k_mesh": [6, 4, 1], "largest_force_eV_per_angstrom": 0.408, "relaxation_settled": false, "thickest_mixed_layer_angstrom": 0.0, "contact_atoms": 16, "contact_atoms_over_3.6_angstrom_from_the_semiconductors": 12, "structure_from_the_learned_potential": {"lattice_angstrom": [[-5.035, 0.0, 0.0], [-2.518, -7.121, 0.0], [4.223, 3.228, 33.341]], "species": ["In", "In", "In", "In", "In", "N", "N", "N", "N", "N", "N", "N", "N", "C", "C", "C", "C", "C", "C", "C", "C", "C", "C", "C", "C", "C", "C", "C", "C", "C", "C", "C", "C", "C", "C", "C", "C", "C", "C", "C", "C", "C", "C", "C", "C", "C", "C", "C", "C", "C", "C", "C", "C", "C", "C", "C", "C", "C", "C", "C", "C", "C", "C", "C", "C", "C", "C", "C", "C", "C", "C", "C", "C", "C", "C", "C", "C", "C", "C", "C", "C", "C", "C", "C", "C", "C", "C", "C", "C", "C", "C", "C", "C", "C", "C", "C", "C", "C", "C", "C", "C", "C", "C", "C", "C", "C", "C", "C", "C", "C", "C", "C", "C", "C", "C", "C", "C", "C", "C", "C", "C", "C", "C", "C", "C", "N", "N", "N", "N", "N", "N", "N", "N", "In", "In", "In", "In", "In", "In", "In", "In", "In", "In", "In"], "cartesian_positions_angstrom": [[-3.334, -4.106, -13.392], [-5.377, -1.682, -13.563], [-5.763, -6.306, -13.24], [-3.298, -6.764, -11.284], [-1.354, -3.335, -11.229], [-3.539, -5.406, -9.4], [-5.276, -4.364, -9.412], [-3.956, -1.795, -9.43], [-2.317, -0.856, -9.409], [-6.101, -5.376, -9.39], [-2.683, -4.428, -9.393], [-4.818, -0.823, -9.395], [-1.481, -1.86, -9.381], [-2.432, -0.007, -8.2], [-3.685, -6.229, -8.187], [-3.858, -2.65, -8.209], [-5.123, -3.552, -8.191], [-6.204, -6.206, -8.188], [-2.6, -3.572, -8.188], [-7.46, -7.121, -8.175], [-1.344, -2.658, -8.168], [-5.041, -4.44, -6.928], [-3.765, -5.338, -6.929], [-3.786, -1.783, -6.931], [-2.506, -0.888, -6.93], [-1.269, -1.778, -6.918], [-6.277, -5.332, -6.92], [-5.019, -0.884, -6.925], [-2.531, -4.444, -6.922], [-3.779, -6.23, -5.67], [-3.773, -2.667, -5.664], [-5.031, -3.552, -5.663], [-1.254, -2.664, -5.656], [-2.516, 0.0, -5.667], [-6.29, -6.23, -5.664], [-2.514, -3.554, -5.658], [-7.553, -7.117, -5.662], [-3.778, -5.341, -4.407], [-5.035, -4.448, -4.408], [-3.778, -1.776, -4.404], [-2.517, -4.453, -4.405], [-6.291, -5.341, -4.404], [-1.257, -1.778, -4.397], [-5.037, -0.886, -4.405], [-2.517, -0.889, -4.407], [-5.036, -3.561, -3.147], [-6.294, -6.231, -3.147], [-2.518, -3.561, -3.147], [-3.777, -6.231, -3.147], [-2.518, 0.0, -3.147], [-3.777, -2.67, -3.147], [0.0, 0.0, -3.147], [-1.259, -2.67, -3.147], [-3.777, -1.78, -1.888], [-5.036, -4.451, -1.888], [-1.259, -1.78, -1.888], [-2.518, -4.451, -1.888], [-3.777, -5.341, -1.888], [-2.518, -0.89, -1.888], [-6.294, -5.341, -1.888], [-5.036, -0.89, -1.888], [-2.518, 0.0, -0.629], [-3.777, -2.67, -0.629], [0.0, 0.0, -0.629], [-1.259, -2.67, -0.629], [-2.518, -3.561, -0.629], [-3.777, -6.231, -0.629], [-5.036, -3.561, -0.629], [-6.294, -6.231, -0.629], [-3.777, -5.341, 0.629], [-2.518, -0.89, 0.629], [-6.294, -5.341, 0.629], [-5.036, -0.89, 0.629], [-1.259, -1.78, 0.629], [-2.518, -4.451, 0.629], [-3.777, -1.78, 0.629], [-5.036, -4.451, 0.629], [-2.518, -3.561, 1.888], [-3.777, -6.231, 1.888], [-5.036, -3.561, 1.888], [-6.294, -6.231, 1.888], [0.0, 0.0, 1.888], [-1.259, -2.67, 1.888], [-2.518, 0.0, 1.888], [-3.777, -2.67, 1.888], [-1.259, -1.78, 3.147], [-2.518, -4.451, 3.147], [-3.777, -1.78, 3.147], [-5.036, -4.451, 3.147], [-6.294, -5.341, 3.147], [-5.036, -0.89, 3.147], [-3.777, -5.341, 3.147], [-2.518, -0.89, 3.147], [-5.038, -7.123, 4.406], [-2.52, -7.118, 4.404], [-1.262, -2.671, 4.404], [-3.782, -6.233, 4.404], [-6.295, -6.23, 4.404], [-3.782, -2.664, 4.408], [-2.524, -3.557, 4.401], [-5.038, -3.56, 4.405], [-2.514, -0.893, 5.665], [-1.254, -1.777, 5.663], [-5.035, -0.885, 5.662], [-6.298, -5.339, 5.659], [-3.777, -1.774, 5.664], [-3.78, -5.341, 5.662], [-2.523, -4.451, 5.658], [-5.037, -4.455, 5.661], [-2.533, -7.116, 6.924], [-3.787, -2.668, 6.919], [-2.504, -3.562, 6.921], [-6.281, -6.226, 6.921], [-2.532, -0.005, 6.93], [-1.269, -2.668, 6.927], [-5.023, -3.561, 6.922], [-3.77, -6.229, 6.924], [-3.865, -1.782, 8.167], [-2.424, -4.445, 8.171], [-6.199, -5.352, 8.182], [-5.121, -0.871, 8.184], [-2.604, -0.896, 8.191], [-3.688, -5.334, 8.184], [-4.947, -4.426, 8.201], [-1.341, -1.798, 8.202], [-6.115, -6.194, 9.376], [-3.997, -2.58, 9.379], [-2.306, -3.619, 9.387], [-0.174, -0.013, 9.386], [-4.852, -3.568, 9.407], [-1.436, -2.656, 9.422], [-3.551, -6.16, 9.396], [-2.77, -0.083, 9.411], [-3.204, -4.819, 11.256], [-3.942, -1.123, 11.244], [-1.441, -0.889, 13.246], [-6.141, -5.672, 13.303], [-4.155, -3.164, 13.573], [-3.743, -5.667, 15.578], [-1.615, -3.236, 15.519], [-3.989, -0.721, 15.6], [-1.604, -0.918, 17.718], [-6.238, -5.5, 17.846], [-4.09, -3.152, 17.7]]}, "structure_relaxed_in_r2scan": {"lattice_angstrom": [[-5.035, 0.0, 0.0], [-2.518, -7.121, 0.0], [3.947, 2.765, 33.572]], "species": ["In", "In", "In", "In", "In", "N", "N", "N", "N", "N", "N", "N", "N", "C", "C", "C", "C", "C", "C", "C", "C", "C", "C", "C", "C", "C", "C", "C", "C", "C", "C", "C", "C", "C", "C", "C", "C", "C", "C", "C", "C", "C", "C", "C", "C", "C", "C", "C", "C", "C", "C", "C", "C", "C", "C", "C", "C", "C", "C", "C", "C", "C", "C", "C", "C", "C", "C", "C", "C", "C", "C", "C", "C", "C", "C", "C", "C", "C", "C", "C", "C", "C", "C", "C", "C", "C", "C", "C", "C", "C", "C", "C", "C", "C", "C", "C", "C", "C", "C", "C", "C", "C", "C", "C", "C", "C", "C", "C", "C", "C", "C", "C", "C", "C", "C", "C", "C", "C", "C", "C", "C", "C", "C", "C", "C", "N", "N", "N", "N", "N", "N", "N", "N", "In", "In", "In", "In", "In", "In", "In", "In", "In", "In", "In"], "cartesian_positions_angstrom": [[-3.228, -3.819, -13.215], [-5.087, -1.4, -13.564], [-5.726, -5.925, -13.257], [-3.482, -6.759, -11.262], [-0.962, -3.173, -11.268], [-3.514, -5.492, -9.421], [-5.308, -4.294, -9.436], [-3.944, -1.784, -9.445], [-2.354, -0.875, -9.426], [-6.25, -5.293, -9.379], [-2.553, -4.523, -9.38], [-4.818, -0.827, -9.402], [-1.478, -1.845, -9.378], [-2.443, -0.004, -8.21], [-3.679, -6.261, -8.199], [-3.846, -2.663, -8.218], [-5.127, -3.532, -8.208], [-6.218, -6.208, -8.19], [-2.589, -3.586, -8.186], [-7.456, -7.141, -8.17], [-1.353, -2.655, -8.163], [-5.043, -4.446, -6.939], [-3.766, -5.352, -6.936], [-3.777, -1.792, -6.929], [-2.511, -0.88, -6.925], [-1.275, -1.773, -6.915], [-6.278, -5.342, -6.921], [-5.012, -0.899, -6.92], [-2.533, -4.454, -6.92], [-3.773, -6.236, -5.665], [-3.776, -2.677, -5.666], [-5.037, -3.561, -5.669], [-1.263, -2.67, -5.662], [-2.518, 0.003, -5.662], [-6.289, -6.226, -5.66], [-2.52, -3.565, -5.662], [-7.544, -7.125, -5.663], [-3.775, -5.339, -4.408], [-5.033, -4.451, -4.407], [-3.774, -1.784, -4.407], [-2.516, -4.451, -4.403], [-6.292, -5.339, -4.403], [-1.258, -1.78, -4.404], [-5.032, -0.892, -4.404], [-2.518, -0.892, -4.405], [-5.036, -3.561, -3.147], [-6.294, -6.231, -3.147], [-2.518, -3.561, -3.147], [-3.777, -6.231, -3.147], [-2.518, 0.0, -3.147], [-3.777, -2.67, -3.147], [0.0, 0.0, -3.147], [-1.259, -2.67, -3.147], [-3.777, -1.78, -1.888], [-5.036, -4.451, -1.888], [-1.259, -1.78, -1.888], [-2.518, -4.451, -1.888], [-3.777, -5.341, -1.888], [-2.518, -0.89, -1.888], [-6.294, -5.341, -1.888], [-5.036, -0.89, -1.888], [-2.518, 0.0, -0.629], [-3.777, -2.67, -0.629], [0.0, 0.0, -0.629], [-1.259, -2.67, -0.629], [-2.518, -3.561, -0.629], [-3.777, -6.231, -0.629], [-5.036, -3.561, -0.629], [-6.294, -6.231, -0.629], [-3.777, -5.341, 0.629], [-2.518, -0.89, 0.629], [-6.294, -5.341, 0.629], [-5.036, -0.89, 0.629], [-1.259, -1.78, 0.629], [-2.518, -4.451, 0.629], [-3.777, -1.78, 0.629], [-5.036, -4.451, 0.629], [-2.518, -3.561, 1.888], [-3.777, -6.231, 1.888], [-5.036, -3.561, 1.888], [-6.294, -6.231, 1.888], [0.0, 0.0, 1.888], [-1.259, -2.67, 1.888], [-2.518, 0.0, 1.888], [-3.777, -2.67, 1.888], [-1.259, -1.78, 3.147], [-2.518, -4.451, 3.147], [-3.777, -1.78, 3.147], [-5.036, -4.451, 3.147], [-6.294, -5.341, 3.147], [-5.036, -0.89, 3.147], [-3.777, -5.341, 3.147], [-2.518, -0.89, 3.147], [-5.03, -7.122, 4.407], [-2.517, -7.119, 4.402], [-1.258, -2.671, 4.404], [-3.775, -6.228, 4.409], [-6.289, -6.232, 4.403], [-3.776, -2.67, 4.408], [-2.516, -3.56, 4.406], [-5.035, -3.558, 4.403], [-2.518, -0.891, 5.669], [-1.262, -1.777, 5.659], [-5.039, -0.887, 5.657], [-6.287, -5.344, 5.658], [-3.778, -1.78, 5.668], [-3.775, -5.335, 5.669], [-2.513, -4.448, 5.669], [-5.031, -4.45, 5.659], [-2.54, -7.109, 6.909], [-3.79, -2.674, 6.927], [-2.499, -3.555, 6.931], [-6.273, -6.239, 6.912], [-2.519, -0.01, 6.936], [-1.265, -2.659, 6.924], [-5.027, -3.566, 6.921], [-3.774, -6.214, 6.939], [-3.874, -1.777, 8.176], [-2.413, -4.451, 8.181], [-6.215, -5.375, 8.165], [-5.11, -0.854, 8.164], [-2.606, -0.916, 8.218], [-3.684, -5.308, 8.222], [-4.971, -4.433, 8.21], [-1.32, -1.795, 8.213], [-6.226, -6.283, 9.358], [-4.043, -2.524, 9.405], [-2.247, -3.7, 9.411], [-0.06, 0.059, 9.357], [-4.997, -3.488, 9.392], [-1.299, -2.734, 9.401], [-3.521, -6.092, 9.456], [-2.777, -0.137, 9.453], [-2.538, -4.946, 11.238], [-3.856, -1.261, 11.242], [-1.28, -1.186, 13.169], [-5.834, -5.979, 13.481], [-3.918, -3.45, 13.461], [-3.387, -5.8, 15.712], [-1.4, -3.372, 15.51], [-3.882, -1.066, 15.717], [-1.541, -1.034, 17.8], [-6.145, -5.702, 18.065], [-4.191, -3.219, 17.962]]}}], "notes_on_the_results": {"notes": ["the relaxation of cell 3 stopped before it had settled, so those values aren't a fully relaxed interface's", "the learned potential has this contact's own cell up to 4% from r²SCAN's, so its choice of cells, and the strain energy that the interface energy rests on, are less sure"]}, "run_times": ["structure search with the learned potential PET-MAD, 3 runs (144 to 197 atoms): 1,460 to 1,620 s each on 16 vCPUs (AMD EPYC).", "r²SCAN relaxation in our DFT code, 3 runs (144 to 197 atoms): 359 to 1,614 s each on 16 vCPUs (AMD EPYC, Intel Xeon).", "r²SCAN single point in our DFT code, 3 runs (144 to 197 atoms): 245 to 462 s each on 16 vCPUs (AMD EPYC)."]}